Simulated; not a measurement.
{"property": "capture of carriers at a defect's level", "host": "silicon", "formula": "Si", "space_group": "Fd-3m", "defect": "Ag on a site of Si next to an interstitial H", "symbol": "Ag_Si–H_i", "level": "(-1/-2)", "series": ["Capture at the levels of Ag_Si–H_i in silicon", "Capture at the (-1/-2) level of Ag_Si in silicon, alone and with a neighbouring defect", "Capture at the (-1/-2) level of H_i in silicon, alone and with a neighbouring defect"], "method": "Every value is calculated by DFT, and not measured, in our plane-wave PAW DFT code. Each is under its method's name: the screened hybrid HSE06; DD-r²SCAN, which is r²SCAN with a share of 1/ε∞ = 0.089 of unscreened exact exchange; the middle-range hybrid HISS; or plain r²SCAN, whose gap is too narrow. The cell has 216 sites, on r²SCAN's lattice, with a shifted 2×2×2 k-mesh and smooth cutoffs centred on 480 eV (HSE06 and HISS) and 510 eV (DD-r²SCAN and r²SCAN). Each charge's start came from a search of many sites, shapes and spins in r²SCAN and HSE06, on an earlier build. HSE06 relaxed those starts. To find two states that a downhill path joins, one charge's structure is then given the other charge and relaxed. Each method relaxed both states at those spins, and followed each along the line through the minima, with closed shells kept unpolarised. Lower electronic states were searched for at both minima's structures, and not at the other points. The points take a looser SCF tolerance than the default, which moved a test's energy by under 0.2 meV. Where the carrier leaves its orbital on the defect, the difference of the two curves is extended as a straight line. Levels have Kumagai and Oba's correction (Phys. Rev. B 89, 195205), and count from that method's own band edges. Cross-sections follow Alkauskas, Yan and Van de Walle (Phys. Rev. B 90, 075202), on each method's anharmonic curves. All take HSE06's electron–phonon coupling with the bands within 26 meV of the edge, uncorrected for the cell's charge, and a point charge's Sommerfeld factor at HSE06's harmonic mean mass. That analysis is by our own code. There is no spin–orbit coupling, dispersion term, vibrational entropy or narrowing of the gap by vibrations.", "lab_check": {"result": "This kind missed most of the marks that were set before it was compared with measurements. Only its levels passed. The figures are HSE06's, mostly for Si, Ge and GaN, and no gate oxide or silicon nitride was checked.", "levels": "Passed in HSE06 and DD-r²SCAN, and missed in the other two. 55 of 57 were found, and missed by 0.13 eV on average (10% of the gap), and by up to 0.67. DD-r²SCAN's missed by 0.13, HISS's by 0.18 and r²SCAN's by 0.28. Differences within a host missed by 0.14 eV, which is 90% of their mean size, though those over 0.2 eV had the right sign in 93% of pairs. The only three in oxides (Ga₂O₃ and ZnO) were all about 0.4 eV too shallow (34 to 71% of their depth). HSE06's gaps of GaN and AlN are 8% too narrow, and the other hybrids' 5 to 16% too wide. Oxides' gaps may be further off.", "relaxation_energies": "Missed. 20 were too large by 0.17 eV on average (53% of the measured mean), as an offset and not a factor, and the other hybrids' were larger still. In GaN about 0.07 eV of that comes from how the measured ones are defined. Changes within a host were good to 28%, and those over 0.1 eV had the right sign in 96% of pairs. Ten phonon energies were 37% too low, largely as they leave out the ions beyond the cell.", "light": "Missed. All 16 energies were too low, by 0.45 eV on average (17%; DD-r²SCAN's missed by 12% and HISS's by 11%) and by up to 1.3 in ZnO, though changes over 0.2 eV within a host all had the right sign. Ten widths in GaN were within 11% on average, but their order was unreliable.", "cross_sections": "Missed badly. 30 of 44 got a value. The 16 that release under three times their relaxation energy were off by a median factor of 10, and by up to 10⁵. The other 14 were off by a median factor of about 6,000, and by up to 10¹⁰ or more, nearly all too low, as were all 7 at attractive centres.", "barriers": "Missed. The cross-sections' own had a value for only 11, which missed by 0.02 eV on average, or as much as their size. Of the 16 classical barriers on the curves, 8 were under 0.1 eV, and the rest were 0.12 to 2.3 eV. So a high barrier or a small cross-section here doesn't show that the real capture is slow."}, "known_error": "A random sample, of 69 levels of 25 defects, was repeated in HSE06 in a cell about twice as large, at one k-point. In gaps over 2 eV the levels moved by 0.3% of the gap on average, the relaxation energies by 1.5% of their mean and the barriers by 5% of theirs. In narrower gaps those were 1.3%, 7% and 27%, the last mostly in a few cases. Cross-sections typically moved under twofold, but at worst by over 10⁵ (in Ge). By the later, fuller set of those repeats, about one in nine distances between the minima, and one in seven Huang–Rhys factors, moved by 10% or more. Searching 26 crossings in all coordinates changed their barriers by about 20% of their mean, and lowered 5 by over 0.1 eV. In a small cell, VASP's HSE06 repeated 172 sums of the two relaxation energies to 0.3% of their mean in the wider gaps, and to 0.5% in the narrower. In one more it ended in another electronic state, and was 55% higher. A barrier that rests on an extended curve is rough. Searching 61 defects again, with three times the random moves, found a lower state at 7 of their 183 stable charges (4%).", "definitions": "Q is the mass-weighted distance along the straight line from the higher charge's minimum (x = 0) to the lower's (x = 1). A charge's relaxation energy is its energy at the other's structure above its own minimum. Its phonon energy is from the cell's curvature along Q about that minimum, and its Huang–Rhys factor counts the phonons in its relaxation. A barrier on the curves is the least classical energy at which the two states meet, with the carrier at its band's edge. Tunnelling or a crossing off the line can make a real activation energy far lower, and a repulsive centre's field adds to it. Marcus's is (released − λ)²/4λ, for the mean relaxation energy λ, where the two are within twofold. A capture is inverted if it releases more than the final charge's relaxation energy. Light's energies are vertical ones, between the level and that band's edge. They're given where they lie in the gap and both charges keep the carrier on the defect, and don't show that it glows. A width is at half height, for a Gaussian. It takes one vibration along the line for all those in the cell, and so is narrower than they would give wherever soft and stiff ones both take part. A cross-section is for direct capture by many phonons alone, into one final structure, and is the coefficient over √(3kT/m), with the density-of-states mass. It leaves out capture through excited or hydrogen-like states, other vibrations, Auger capture and light, so a real one can be far larger. The carrier is taken to be in its band, though many oxides trap holes by themselves. A host's atom between the sites, with an empty site beside it, has sometimes just swung aside by about 1 Å, with its bonds whole. A small v is a vacancy.", "notes_with_values_in_HSE06_unless_they_name_another_method": ["Some of these results are doubtful; see the notes after them."], "band_gap_eV": {"HSE06": 1.14, "DD-r²SCAN": 1.15, "HISS": 1.42, "r²SCAN": 0.77}, "level_above_valence_band_eV": {"HSE06": 1.14, "DD-r²SCAN": 1.14, "HISS": 1.38, "r²SCAN": 0.93}, "distance_between_the_minima_u½Å": {"HSE06": 1.54, "DD-r²SCAN": 1.57, "HISS": 1.72, "r²SCAN": 1.37}, "longest_move_of_an_atom_Å": {"HSE06": 0.09, "DD-r²SCAN": 0.1, "HISS": 0.13, "r²SCAN": 0.08}, "states": [{"charge": -1, "net_spin_μB": 1, "structure_in_HSE06": "One Ag lies on a 4-fold site of Si, with 1 H at 1.76 Å and 4 Si at 2.36 to 2.75 Å. One H lies between the sites, with 1 Si at 1.55 Å and 1 Ag at 1.76 Å. Those two atoms are 1.76 Å apart.", "relaxation_energy_eV": {"HSE06": 0.11, "DD-r²SCAN": 0.11, "HISS": 0.13, "r²SCAN": 0.09}, "phonon_energy_meV": {"HSE06": 20, "DD-r²SCAN": 19, "HISS": 19, "r²SCAN": 20}, "Huang_Rhys_factor": {"HSE06": 5.7, "DD-r²SCAN": 5.7, "HISS": 6.8, "r²SCAN": 4.3}}, {"charge": -2, "net_spin_μB": 0, "structure_in_HSE06": "One Ag lies on a 4-fold site of Si, with 1 H at 1.73 Å and 4 Si at 2.35 to 2.66 Å. One H lies between the sites, with 1 Si at 1.58 Å and 1 Ag at 1.73 Å. Those two atoms are 1.73 Å apart.", "relaxation_energy_eV": {"HSE06": 0.11, "DD-r²SCAN": 0.11, "HISS": 0.12, "r²SCAN": 0.09}, "phonon_energy_meV": {"HSE06": 20, "DD-r²SCAN": 19, "HISS": 19, "r²SCAN": 20}, "Huang_Rhys_factor": {"HSE06": 5.5, "DD-r²SCAN": 5.5, "HISS": 6.6, "r²SCAN": 4.4}}], "electron_capture": {"reaction": "Ag_Si–H_i(-1) + e⁻ → Ag_Si–H_i(-2)", "centre": "repulsive", "energy_released_eV": {"HSE06": 0.0, "DD-r²SCAN": 0.01, "HISS": 0.04, "r²SCAN": -0.16}, "barrier_rests_on_an_extended_curve_in": "r²SCAN", "barrier_on_the_curves_eV": {"HSE06": 0.03, "DD-r²SCAN": 0.02, "HISS": 0.01, "r²SCAN": 0.17}, "Marcus's_barrier_eV": {"HSE06": 0.03, "DD-r²SCAN": 0.02, "HISS": 0.02, "r²SCAN": 0.17}, "absorbed_light_that_frees_the_carrier_eV": {"HSE06": 0.11, "DD-r²SCAN": 0.12, "HISS": 0.17}, "doubts_on_the_cross_section": "The coupling is that of one of several orbitals of nearly the same energy, so the carrier's own may differ.", "direct_multiphonon_cross_section_at_300_K_cm²": {"HSE06": 1.1e-18, "DD-r²SCAN": 1.8e-18, "r²SCAN": 2.7e-21}, "its_range_among_the_hybrids_in_decades": 0.2, "in_HSE06": {"coupling_eV_per_u½Å": 0.0038, "coupling_taken_at": "Ag_Si–H_i(-2)", "Sommerfeld_factor_at_300_K": 0.034, "coefficient_at_300_K_cm³_per_s": 2.2e-11, "cross_section_cm²": {"150 K": 2.3e-19, "450 K": 1.8e-18}, "its_activation_energy_near_300_K_eV": 0.04}}, "hole_capture": {"reaction": "Ag_Si–H_i(-2) + h⁺ → Ag_Si–H_i(-1)", "centre": "attractive", "energy_released_eV": {"HSE06": 1.14, "DD-r²SCAN": 1.14, "HISS": 1.38, "r²SCAN": 0.93}, "barrier_rests_on_an_extended_curve_in": "HSE06, DD-r²SCAN and HISS", "barrier_on_the_curves_eV": {"HSE06": 2.43, "DD-r²SCAN": "over 2.5", "HISS": "over 2.5", "r²SCAN": "not found, as the level stops moving"}, "Marcus's_barrier_eV": {"HSE06": 2.4, "DD-r²SCAN": 2.47, "HISS": "over 2.5", "r²SCAN": 2.07}, "emitted_light_eV": {"HSE06": 1.03, "DD-r²SCAN": 1.03, "HISS": 1.25}, "its_width_at_0_K_eV": {"HSE06": 0.11, "DD-r²SCAN": 0.11, "HISS": 0.12}, "doubts_on_the_cross_section": "In HSE06 the capture releases over three times its relaxation energy, where one vibration gives far too little, and other routes usually take over. An attractive centre often captures much faster through its hydrogen-like states.", "direct_multiphonon_cross_section_at_300_K_cm²": {"HSE06": "under 1e-24", "DD-r²SCAN": "under 1e-24"}, "in_HSE06": {"coupling_eV_per_u½Å": 0.012, "coupling_taken_at": "Ag_Si–H_i(-1)", "Sommerfeld_factor_at_300_K": 14.0}}, "agreement_between_methods": {"the_level_lies": {"outside the gap": "HSE06 and r²SCAN", "in the gap's upper half": "DD-r²SCAN and HISS"}, "the_lower_barrier_on_the_curves_is": {"the electron's": "HSE06, DD-r²SCAN and HISS"}, "the_electron's_capture_is": {"not inverted": "HSE06, DD-r²SCAN, HISS and r²SCAN"}, "the_hole's_capture_is": {"inverted": "HSE06, DD-r²SCAN, HISS and r²SCAN"}, "range_of_λ_among_the_hybrids_as_percent_of_its_mean": 17}, "atoms_in_HSE06": {"orbital_that_takes_the_carrier": "By Löwdin's projections at x = 0.5 and one k-point, which can make like atoms differ, it has 31% on Si5 (mostly p), 20% on Si4 (mostly p) and 8% on Ag1 (mostly d), and 11% on the half of the atoms that is furthest from the defect.", "bonds_and_near_distances_that_change_most_Å_from_-1_to_-2": ["Si1–Ag1 2.754 → 2.660", "Si6–Si4 2.359 → 2.322", "Si7–Si5 2.358 → 2.322", "Si5–Ag1 2.458 → 2.425", "Ag1–H1 1.755 → 1.726", "Si4–Ag1 2.454 → 2.426"], "columns": "atom | place at x = 0, in Å from the defect's middle | move to x = 1, in Å | moments at x = 0 and 1, in μB", "nearest_atoms": ["H1 | -0.62 -0.62 0.01 | -0.01 -0.01 0.08 | 0.01 0.00", "Ag1 | 0.62 0.62 -0.01 | -0.04 -0.03 0.01 | 0.17 0.00", "Si1 | -1.05 -1.05 -1.42 | 0.04 0.04 0.03 | 0.01 0.00", "Si2 | 1.94 1.95 -1.43 | -0.03 -0.04 0.03 | 0.02 0.00", "Si3 | -2.35 -2.35 0.01 | 0.02 0.02 0.00 | 0.00 0.00", "Si4 | 1.86 -0.85 1.52 | 0.03 -0.02 -0.09 | 0.17 0.00", "Si5 | -0.85 1.87 1.51 | -0.02 0.03 -0.08 | 0.18 0.00", "Si6 | 3.19 -2.17 0.08 | 0.05 -0.05 0.02 | 0.04 0.00", "Si7 | -2.18 3.19 0.08 | -0.05 0.05 0.02 | 0.04 0.00"]}, "curves_in_HSE06": {"columns": "x | Q in u½Å | the cell's energy in eV above its own minimum, of Ag_Si–H_i(-1) | of Ag_Si–H_i(-2). Brackets mark a point that the curve leaves out, as one charge's electrons are changing their state there or before it, and a dash one that wasn't obtained.", "points": ["-4.92 | -7.58 | 2.524 | (2.987)", "-3.55 | -5.48 | 1.388 | (1.928)", "-2.30 | -3.55 | 0.595 | (1.108)", "-1.11 | -1.71 | 0.139 | 0.471", "0.00 | 0.00 | 0.000 | 0.108", "0.25 | 0.39 | 0.007 | 0.061", "0.50 | 0.77 | 0.029 | 0.027", "0.75 | 1.16 | 0.064 | 0.007", "1.00 | 1.54 | 0.114 | 0.000", "2.13 | 3.29 | (0.323) | 0.143", "3.31 | 5.11 | – | 0.607", "4.49 | 6.92 | – | 1.410", "5.69 | 8.78 | – | 2.615"]}, "host_crystal": {"primitive_cell_Å": ["0.0000 2.7221 -2.7221", "-2.7221 -2.7221 0.0000", "0.0000 2.7221 2.7221"], "supercell_matrix": [[-3, -6, -3], [-3, 0, 3], [-3, 0, -3]], "nearest_image_Å": 16.3, "means_over_directions_in_HSE06": {"optical_permittivity": 11.22, "static_permittivity": 11.2}, "masses_of_one_band_and_valley_in_HSE06": {"electron": {"density_of_states": 0.32, "harmonic_mean": 0.26}, "hole": {"density_of_states": 0.57, "harmonic_mean": 0.22}}}, "notes_on_the_results": {"notes_with_values_in_HSE06_unless_they_name_another_method": ["In HSE06 and r²SCAN the level lies outside the gap, so one of the two charges would give up its carrier to a band.", "In HISS an atom ended over 0.25 Å from its start, so the values are for another structure than HSE06's.", "In r²SCAN the level stops moving along the line before it reaches the valence band. An excited state, which an extended curve may follow, or other motions could still take it there, so this doesn't show that holes are captured slowly.", "This level was among the lab check's worse misses: in HSE06 the electron's cross-section was about 3 decades too small."]}, "run_times": ["HSE06 relaxation and search for lower electronic states in our DFT code (217 atoms): 70 s on one H100.", "HSE06 relaxation and search for lower electronic states in our DFT code, 2 runs (217 atoms): 48 to 50 s each on one H200.", "HSE06 in our DFT code: both charges' relaxations, the points of both curves, and the searches for lower electronic states (217 atoms): 532 s on one H200.", "HSE06 relaxation of the perfect supercell, and band edges in the primitive cell, in our DFT code (216 atoms): 28 s on one H200.", "HSE06 electron–phonon couplings with the band edges in our DFT code (217 atoms): 543 s on one H200.", "DD-r²SCAN in our DFT code: both charges' relaxations, the points of both curves, and the searches for lower electronic states (217 atoms): 692 s on one H200.", "DD-r²SCAN relaxation of the perfect supercell, and band edges in the primitive cell, in our DFT code (216 atoms): 21 s on one H200.", "HISS in our DFT code: both charges' relaxations, the points of both curves, and the searches for lower electronic states (217 atoms): 601 s on one H200.", "HISS relaxation of the perfect supercell, and band edges in the primitive cell, in our DFT code (216 atoms): 29 s on one H200.", "r²SCAN in our DFT code: both charges' relaxations, the points of both curves, and the searches for lower electronic states (217 atoms): 2,146 s on 32 vCPUs (AMD EPYC).", "r²SCAN relaxation of the perfect supercell, and band edges in the primitive cell, in our DFT code (216 atoms): 48 s on 32 vCPUs (AMD EPYC)."]}